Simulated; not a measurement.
{"formula": "Ti3TeS5", "space_group": "P3m1", "property": "band gap", "method": {"name": "HSE06, without phonons or spin–orbit coupling, but for the values that name the coupling", "program": "dft", "known_error": "In our tests HSE06 closed several narrow gaps, of up to 0.3 eV, and an optical one of 0.75 eV. A zero can also be false where the real crystal has a lower symmetry."}, "notes": ["The calculation keeps the crystal's symmetry, so it could miss a gap that needs orbitals or charges to order, or atoms to pair."], "values": {"band_gap_eV": 0.0, "band_gap_with_spin_orbit_eV": 0.0}, "structure": {"cell": {"a": 3.461, "c": 17.822}, "sites": [["Ti", "1a", 0, 0, 0], ["Ti", "1a", 0, 0, 0.319], ["Ti", "1a", 0, 0, 0.6332], ["Te", "1b", "1/3", "2/3", 0.7412], ["S", "1b", "1/3", "2/3", 0.0774], ["S", "1b", "1/3", "2/3", 0.3972], ["S", "1c", "2/3", "1/3", 0.2415], ["S", "1c", "2/3", "1/3", 0.5615], ["S", "1c", "2/3", "1/3", 0.9215]], "relaxed_in": "r²SCAN+rVV10", "starting_structure": "a calculated one, made by putting other elements into a structure from the Materials Project or the Crystallography Open Database and relaxing it with the learned potential PET-OMat"}, "ground_state": {"method": "r²SCAN+rVV10", "program": "dft", "energy_above_hull_meV_per_atom": 35, "band_gap_eV": 0.0, "band_gap_with_spin_orbit_eV": 0.0, "magnetic_order": "none"}, "notes_on_the_results": {"notes": ["The valence and conduction bands overlap, by at least 0.44 eV.", "When HSE06 is made self-consistent with spin–orbit coupling, any gap is still under 0.05 eV."]}, "run_times": {"this_property": ["HSE06 single point with band energies (9 atoms, 144 k-points, bands at 6 k-points): 50 s on 16 vCPUs (AMD EPYC).", "HSE06 single point (9 atoms, 144 k-points): 23 s on 16 vCPUs (AMD EPYC).", "HSE06+SOC single point with band energies (9 atoms, 144 k-points, bands at 2 k-points): 4.2 min on 32 vCPUs (AMD EPYC).", "Together these used 2.5 vCPU-hours."]}}